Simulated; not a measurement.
{"formula": "Ca2MnAlS5", "space_group": "Cmc2_1", "property": "band gap", "method": {"name": "HSE06, without phonons or spin–orbit coupling", "program": "dft", "known_error": "In our tests on 44 magnetic insulators of 3d metals, HSE06 missed the measured gap, mostly an edge of absorption, by 0.7 eV on average, and was usually too wide."}, "notes": ["Whether the gap is direct is judged in the zone of the magnetic cell, which is twice as large as the crystal's primitive cell and folds its bands.", "HSE06 can hold up moments and open a false gap in a compound that is really a metal, as many with one d electron or a mixed valence are.", "The remaining notes are on the crystal's structure and ground state.", "r²SCAN can choose the wrong magnetic order, or give one to a crystal that really has none."], "caution": "The crystal's structure or ground state is in some doubt; see the notes after the results.", "structure": {"cell": {"a": 3.684, "b": 17.119, "c": 11.858}, "sites": [["Ca", "4a", 0, 0.1007, 0], ["Ca", "4a", 0, 0.1214, 0.3436], ["Mn", "4a", 0, 0.2263, 0.6122], ["Al", "4a", 0, 0.4294, 0.2044], ["S", "4a", 0, 0.055, 0.5959], ["S", "4a", 0, 0.2718, 0.9777], ["S", "4a", 0, 0.2989, 0.2413], ["S", "4a", 0, 0.3655, 0.6635], ["S", "4a", 0, 0.4883, 0.3698]], "relaxed_in": "r²SCAN", "starting_structure": "a calculated one from the Alexandria database"}, "values": {"band_gap_eV": 0.71, "gap_type": "direct", "least_direct_gap_eV": 0.71}, "ground_state": {"method": "r²SCAN", "program": "dft", "energy_above_hull_meV_per_atom": 69, "band_gap_eV": 0.09, "magnetic_order": "antiferromagnetic"}, "notes_on_the_results": {"notes": ["The remaining notes are on the crystal's structure and ground state.", "Against the structure on which the magnetic orders were first compared, the lowest one's relaxation strains the crystal by up to 2.8% and shifts atoms by up to 0.14 Å.", "Calculated moments can open a gap as narrow as this crystal's in one that is really a metal, as r²SCAN's do in TaSe₂, though a real gap may also be wider."]}, "run_times": {"this_property": ["HSE06 single point with band energies, 3 runs (36 atoms, 12 k-points, spin-polarised): from 67 s (bands at 6 k-points) to 1.9 min (bands at 5 k-points) on 32 vCPUs (AMD EPYC), summing to 4.3 min.", "PBEsol+U single point, 2 runs (36 atoms, 4 k-points, spin-polarised): 19 to 23 s each on 4 vCPUs (AMD EPYC).", "PBEsol+U search for the lowest filling of the orbitals (36 atoms, 4 k-points, spin-polarised, light settings): 64 s on 4 vCPUs (AMD EPYC).", "Together these used 2.4 vCPU-hours."]}}